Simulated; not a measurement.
{"formula": "Cs(Cl2)(NO3)2", "space_group": "P-1", "property": "orbital make-up of the electronic states", "method": {"name": "r²SCAN, with Löwdin's projections of the states", "program": "our DFT code", "known_error": "In our tests on 61 crystals, our DFT code and VASP agreed within 0.05 eV on a centre and 1 point on a share nine times in ten, but another choice of orbitals often changes a share by 10 to 60% of itself, and typically moves a centre by 0.1 eV, or by 0.3 for an early metal's d and 0.7 for a metal's p."}, "notes": ["Our DFT code projects the states on free atoms' orbitals, made orthogonal by Löwdin's method, and our own script averages over energy, so counts and shares are approximate.", "A shell's centre is the mean energy of the middle 80% of its filled states, over all its element's atoms, and its marks are the means around their 10% and 90% points. Its count includes its share of the bonds, so a formally empty shell has one too.", "What a shell has below the lowest energy that is counted, as in the 2s bands of N, O and F, is left out, so its count can be short.", "Energies are from the Fermi level, and states are counted down to −12 eV, or −17 for Cs 5p. A shell may have gaps between its marks, so its centre is a mean and needn't be a level. Weight in a distant band can pull a mark far out, and the centre too.", "Densities of states are of both spins, and are converged to about 5%, except beside narrow peaks and in dips. Those at the Fermi level are averaged over about 0.1 eV, so beside a steep edge they take in its tail.", "The empty d shell of Cs isn't projected on, though those of Ca, Sr and Ba are. So the other atoms' figures take in part of that weight, and can read up to about a fifth higher than they would beside one of those three.", "The rest of the states lies in shells that aren't named, such as most elements' outer s, or in no orbital, as between the atoms. Most metals' empty p shells aren't projected on, so their neighbours' counts and shares take in part of that weight.", "These states are calculated without spin–orbit coupling, which would split Cs 5p.", "The remaining notes are on the crystal's structure and ground state.", "Without a U, r²SCAN can turn an insulating oxide or halide with moments into a metal.", "r²SCAN can give a metal moments that are too large, or that the real one lacks, and can choose the wrong order."], "values": {"filled_shells": {"Cs 5p": {"electrons_per_atom": 6.0, "centre_eV": -6.17, "lower_mark_eV": -6.6, "upper_mark_eV": -5.9}, "N 2p": {"electrons_per_atom": 1.7, "centre_eV": -7.97, "lower_mark_eV": -8.4, "upper_mark_eV": -7.5}, "Cl 3p": {"electrons_per_atom": 4.8, "centre_eV": -2.73, "lower_mark_eV": -5.5, "upper_mark_eV": -0.8}, "O 2p": {"electrons_per_atom": 4.4, "centre_eV": -3.38, "lower_mark_eV": -8.3, "upper_mark_eV": -1.0}}, "states_at_the_fermi_level_per_eV_per_atom": 0.5, "mean_states_per_eV_per_atom_in_ranges_from_the_fermi_level": {"−1.5 to 0 eV": 0.43, "−0.3 to 0 eV": 0.31, "0 to 0.3 eV": 0.3, "0 to 1.5 eV": 0.059}, "shares_at_the_fermi_level_percent": {"O 2p": 94, "Cl 3p": 5, "the rest": 1}, "states_at_the_fermi_level_per_eV_per_atom_of_its_element": {"N 2p": 0.001, "Cl 3p": 0.14, "O 2p": 0.86}}, "structure": {"cell": {"a": 5.576, "b": 6.302, "c": 6.762, "alpha": 99.87, "beta": 109.99, "gamma": 100.53}, "sites": [["Cs", "1a", 0, 0, 0], ["N", "2i", 0.3202, 0.7775, 0.5375], ["Cl", "2i", 0.472, 0.5756, 0.1319], ["O", "2i", 0.1156, 0.7111, 0.3705], ["O", "2i", 0.3144, 0.8491, 0.7177], ["O", "2i", 0.4609, 0.2265, 0.4747]], "relaxed_in": "r²SCAN", "starting_structure": "a calculated one from the Alexandria database"}, "ground_state": {"method": "r²SCAN", "program": "our DFT code", "energy_above_hull_meV_per_atom": 51, "magnetic_order": "ferromagnetic", "kind_of_order_is_decided_in_this_method": false}, "notes_on_the_results": {"notes": ["Within 1.5 eV of the Fermi level the density of states, per eV and atom and averaged over about 0.1 eV, is highest (1.40) at −0.80 eV. It stays above half of that from −0.97 to −0.73 eV. Within 1.5 eV of the Fermi level it is lowest (0.000) at the upper end of that range.", "The remaining notes are on the crystal's structure and ground state.", "The ground state's Fermi level lies about 0.2 eV below a gap of about 2.8 eV, with 1 hole between them for every 11 atoms."]}, "run_times": {"this_property": ["Our DFT code, r²SCAN single point with density of states (11 atoms, 252 k-points, 1,573-point k-mesh for the density of states, spin-polarised): 2.2 min on 16 vCPUs (Intel Xeon)."]}}